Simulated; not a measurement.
{"formula": "Mn(AsF6)2", "space_group": "I-42d", "property": "piezoelectric response", "method": {"name": "r²SCAN+U (U = 1.7 eV on Mn), from the Berry phases and stresses of strained cells, the Born charges and the vibrations at Γ, at 0 K, with those charges from Berry phases, and with the electronic permittivity in HSE06, in its magnetic order", "program": "dft", "known_error": "In our tests of r²SCAN on three crystals like wurtzite, d₃₃ was 2 to 20% from the measured one, and a soft crystal's coefficients, or those whose electrons' and atoms' parts largely cancel, can be much further off; none of those tests was on a magnet."}, "notes": ["Perturbation theory here doesn't take r²SCAN with spin, so the electronic permittivity, on which k² and g rest in part, is HSE06's. In our tests HSE06's electronic permittivity was 5% below the measured one in MnO, and 7 to 25% below PBEsol+U's in four oxides.", "The coefficients are the independent ones of one domain, in Voigt's notation, with x along a and y in the plane of a and b. e is for a held strain, and d for a free crystal.", "The remaining notes are on the crystal's structure and ground state.", "In our tests on five chlorides and bromides, the gap in r²SCAN with a U was up to 1.5 eV too narrow. We have tested no fluoride, whose gap may be several eV too narrow.", "r²SCAN+U can choose the wrong magnetic order, or give one to a crystal that really has none."], "caution": "Some of these results are doubtful; see the notes after them.", "structure": {"cell": {"a": 7.496, "c": 15.316}, "sites": [["Mn", "4a", 0, 0, 0], ["As", "8c", 0, 0, 0.2185], ["F", "16e", 0.0405, 0.1514, 0.8672], ["F", "16e", 0.0445, 0.1605, 0.7068], ["F", "16e", 0.0634, 0.2287, 0.2158]], "relaxed_in": "r²SCAN+U (U = 1.7 eV on Mn)", "starting_structure": "a measured one from the Crystallography Open Database"}, "values": {"largest_longitudinal_e_C_per_m2": 0.0, "largest_longitudinal_d_pC_per_N": null, "largest_shear_d_pC_per_N": null, "size_of_hydrostatic_d_pC_per_N": 0.0, "largest_longitudinal_g_mV_m_per_N": null, "largest_thickness_coupling_k2_percent": 0.0, "largest_shear_thickness_coupling_k2_percent": 0.1, "largest_clamped_film_e31f_C_per_m2": 0.03, "largest_harvesting_figure_GPa": 0.0, "e_C_per_m2": {"e14": 0.02, "e36": -0.03}, "d_pC_per_N": null, "elastic_constants_GPa": {"C11": 39.7, "C12": 8.6, "C13": 9.2, "C33": 44.7, "C44": 8.1, "C66": 0.8}}, "ground_state": {"method": "r²SCAN+U", "program": "dft", "energy_above_hull_meV_per_atom": 0, "magnetic_order": "antiferromagnetic", "kind_of_order_is_decided_in_this_method": false}, "notes_on_the_results": {"notes": ["Strain coefficients, for a free crystal, as calculated but too unsure to count: d₁₄ = 2.1 and d₃₆ = −31.7 pC/N.", "The longitudinal e is largest in size along (x, y, z) = (0.58, 0.58, 0.58), at 0.00 C/m². Of that, 0.00 comes from the electrons with the atoms held, and 0.00 from the atoms' shifts.", "A plate's most nearly longitudinal thickness vibration has a coupling k² of under 0.1%, however the plate is cut. A shear thickness vibration's k² is up to 0.1%, with the normal along the lattice's [110]. Its motion is along (x, y, z) = (0.00, 0.00, 1.00), with an e of 0.02 C/m² in size and a stiffness at zero field of 8.1 GPa. The static permittivity along that normal is 4.2.", "In a film that its substrate holds in the plane, the transverse coefficient e₃₁,f, which is the charge on its faces for a stretch in the plane, is up to 0.03 C/m² in size, with the film's normal along (x, y, z) = (0.26, 0.26, 0.93). The harvesting figure e₃₁,f²/ε is under 0.1 GPa.", "The strain coefficients d are too unsure to count one by one, since together they would change by more than a quarter with C₁₁, C₂₂, … C₆₆ each 1 GPa stiffer and the vibrations stiffer by their likely error. Most of that change comes from the elastic constants. So stiffened, the largest longitudinal d would be 1.1 pC/N, a plate's largest voltage coefficient g would be 27.6 mV m/N and the largest shear coefficient would be 8.6 pC/N. The crystal isn't polar, so an equal pressure on all sides gives no polarisation.", "No total e here reaches 0.1 C/m², and two programs' values can differ by 0.02 C/m², so e and the figures that follow from it are rough.", "Those oversensitive figures came out as follows: the largest longitudinal d 5.3 pC/N, a plate's largest g 132.7 mV m/N and the largest shear coefficient 31.7 pC/N.", "The stiffness against its softest strain is too small, or too uncertain, to tell whether the structure is mechanically stable.", "For comparison, the crystal was relaxed again and calculated wholly in PBEsol, with a U of 3.9 eV on Mn. Its volume there is 3.4% larger. That gives a largest longitudinal e of 0.00 C/m² and d of 2.7 pC/N, though a small error in the forces would change that d by more than a quarter. That relaxation, and any run in PBEsol with phonons or Berry phases, count in this record's times, but not in its values.", "The remaining notes are on the crystal's structure and ground state.", "The magnetic order is undecided, since the lowest states are too close to rank with confidence.", "The gap depends on the order: in r²SCAN+U and on the same k-points, another state, with a net moment of 5.0 μB per formula unit, has a gap that is 0.16 eV narrower."]}, "run_times": {"this_property": ["r²SCAN+U finite-difference Γ-point phonons with their ground state (30 atoms, 3×3×3 k-mesh, spin-polarised): 41 min on 16 vCPUs (AMD EPYC).", "r²SCAN+U single point with Berry-phase polarisation (30 atoms, 3×3×3 k-mesh, spin-polarised): 5.5 min on 4 vCPUs (AMD EPYC).", "r²SCAN+U single point with Berry-phase polarisation, 28 runs (30 atoms, spin-polarised): from 95 s to 2.9 min (both of those: 3×3×3 k-mesh) on 16 vCPUs (AMD EPYC), summing to 58 min.", "HSE06 single point (30 atoms, 9 k-points, spin-polarised): 54 s on 16 vCPUs (AMD EPYC).", "HSE06 DFPT permittivity and Born charges with their ground state (30 atoms, 9 k-points, spin-polarised): 11 min on 32 vCPUs (AMD EPYC).", "PBEsol+U single point (30 atoms, 3×3×3 k-mesh, spin-polarised): 40 s on 4 vCPUs (AMD EPYC).", "PBEsol+U single point (30 atoms, 5×5×5 k-mesh, spin-polarised): 22 s on 16 vCPUs (AMD EPYC).", "PBEsol+U relaxation (30 atoms, 3×3×3 k-mesh, spin-polarised, 7 steps): 21 s on 16 vCPUs (AMD EPYC).", "PBEsol+U single point with band energies, 2 runs (30 atoms, 5×5×5 k-mesh, spin-polarised): 31 s (bands at 12 k-points) and 53 s (bands at 51 k-points) on 16 vCPUs (AMD EPYC).", "PBEsol+U DFPT Γ-point phonons, permittivity and Born charges with their ground state (30 atoms, 3×3×3 k-mesh, spin-polarised): 34 min on 16 vCPUs (AMD EPYC).", "PBEsol+U single point with Berry-phase polarisation, 5 runs (30 atoms, 4×4×4 k-mesh, spin-polarised): 85 s to 2.5 min each on 16 vCPUs (AMD EPYC), summing to 10 min.", "Together these used 45 vCPU-hours."]}}